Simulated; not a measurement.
{"formula": "ZnGa2O4", "space_group": "Fd-3m", "property": "the elastic constants, and the bulk, shear and Young's moduli", "method": {"name": "small strains, starting from the crystal as relaxed in revPBE+D3", "program": "our DFT code", "run_in": "revPBE+D3", "as_run": ["Our DFT code strained the relaxed crystal, in revPBE+D3."], "in_general": "The cell is strained slightly along each independent direction, its atoms are relaxed, and the elastic constants are read from the stresses, in the ground state's own method and magnetic order. The moduli are Hill's means for a dense polycrystal at 0 K. They say how a perfect crystal gives at first, and nothing of when it yields or breaks. Our DFT code, VASP or ABINIT gives the forces and stresses, and our own scripts fit the constants to them. Outside our DFT code they also relax the atoms, and they correct VASP's stress for its cutoff."}, "notes": ["Our DFT code strained the relaxed crystal, in revPBE+D3."], "values": {"bulk_modulus_in_GPa": 174, "shear_modulus_in_GPa": 77, "Young's_modulus_in_GPa": 202}, "structure": {"origin_choice": 2, "cell": {"a": 8.399}, "sites": [["Zn", "8a", 0.125, 0.125, 0.125], ["Ga", "16d", 0.5, 0.5, 0.5], ["O", "32e", 0.2613, 0.2613, 0.2613]], "relaxed_in": "revPBE+D3", "starting_structure": "a calculated one from the Materials Project"}, "notes_on_the_results": {"notes": ["Elastic constants in GPa (atoms relaxed under strains of about 1%): C₁₁ = 238, C₁₂ = 143, C₄₄ = 107.", "A polycrystal, by Hill's mean: bulk modulus 174 GPa, shear modulus 77.3 GPa, Young's modulus 202 GPa, Poisson's ratio 0.31."]}, "run_times": {"this_calculation": ["Our DFT code, revPBE+D3 relaxation in a fixed cell for the elastic constants, 2 runs (14 atoms, 5×5×5 k-mesh): 26 s (4 steps) and 30 s (5 steps) on 4 vCPUs (Intel Xeon)."]}}